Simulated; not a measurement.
{"formula": "LaCo5P2", "space_group": "Immm", "property": "optical response and colour of a metal", "method": {"name": "r²SCAN", "program": "dft", "known_error": "In our tests on 21 metals, its reflectance near 633 nm missed the measured one by 4 percentage points in the median, but by 19 to 28 in copper, TiN and AuAl₂, and in an earlier test by 38 in VN."}, "notes": ["The spectrum is that of independent particles, without local fields or spin–orbit coupling. The free electrons' damping isn't calculated, but taken as 0.1 eV. The transitions between bands are smeared by 0.1 eV, and their lifetimes, which would smooth peaks and dips, are left out.", "A reflectance is a flat surface's at normal incidence, and the colour is that of its mirror reflection in daylight. They and ε are means over polarisations. The film is free-standing and has that mean ε, and the sunlight is AM1.5G. The sphere is far smaller than the wavelength, and a value for a range is a mean over photon energy.", "These are the figures of the magnetic order that is given, and can change much with that order. The plasma energy and colour can be far off if the moments are false. r²SCAN misplaces the f levels of La, so the transitions from or to them are unreliable.", "The lowest plasmon is taken as the first energy at which ε₁ rises through zero with an ε₂ under 2, or under 5 if that zero is sharp. The strongest peak of energy loss can lie far higher. Over 8 eV ε₁ often grazes zero, so the plasmon can be many eV wide, and another zero could have counted. Its energy hasn't been tested against measurement.", "The remaining notes are on the crystal's structure and ground state.", "r²SCAN puts the magnetic metals Cr, Fe and Co too low in energy beside many of their compounds, so one that has been made can seem unstable, most of all where that element is among its competing phases.", "r²SCAN can give a metal moments that are too large, or that the real one lacks, and can choose the wrong order."], "values": {"unscreened_plasma_energy_of_free_electrons_eV": 2.86, "least_unscreened_plasma_energy_over_polarisations_eV": 2.49, "polarisation_of_plasmon_and_onset": "along a", "lowest_plasmon_eV": 17.07, "interband_onset_eV": null, "reflectance_percent": {"450 nm": 50, "550 nm": 55, "633 nm": 57, "650 nm": 58}, "permittivity_at_633_nm": {"ε1": -3.1, "ε2": 21}, "interband_ε2": {"0.5 eV": 59, "0.75 eV": 51, "1 eV": 44, "1.25 eV": 38, "1.5 eV": 30, "2 eV": 20, "3 eV": 11, "5 eV": 6.9}, "plasmonic_quality_−ε1/ε2_at_633_nm": 0.15, "colour_CIELAB": {"L*": 79, "a*": 0, "b*": 5, "C*": 5}, "sunlight_absorbed_by_an_opaque_piece_percent": 42, "daylight_through_a_10_nm_film_percent": 25, "width_of_hyperbolic_range_eV": 0.0, "absorption_of_a_small_sphere_in_water_um2_per_um3": {"400 to 700 nm": 18, "700 to 1350 nm": 4.4}, "mean_interband_ε2_from_800_to_2500_nm": 44}, "structure": {"cell": {"a": 3.709, "b": 6.344, "c": 8.92}, "sites": [["La", "2a", 0, 0, 0], ["Co", "2d", 0.5, 0, 0.5], ["Co", "8l", 0, 0.1863, 0.3484], ["P", "4j", 0.5, 0, 0.2618]], "relaxed_in": "r²SCAN", "starting_structure": "a calculated one from the Alexandria database"}, "ground_state": {"method": "r²SCAN", "program": "dft", "energy_above_hull_meV_per_atom": 186, "magnetic_order": "ferrimagnetic"}, "notes_on_the_results": {"notes": ["The free electrons' plasma energy is 2.86 eV (3.2 along a, 2.8 along b and 2.5 along c). The plasmon is given for light polarised along a, where the crystal conducts best. That polarisation's ε₁ first rises through zero at 0.51 eV, but with an ε₂ of 51 that is too damped to count as a plasmon. The lowest zero that is sharp, or has little loss, is the plasmon at 17.07 eV.", "For light polarised along a, the ε₂ of the transitions between bands is already over 1 at 0.3 eV, the lowest energy that is looked at, so no onset is given. A clear window, in which it stays under 1 just above the plasmon, is looked for only where the plasmon lies under 5 eV.", "At 633 nm, by axis, ε is 1.5 + 20i along a, −4.9 + 23i along b and −5.8 + 20i along c. Depending on the polarisation, it reflects 53% along a, 60% along b and 60% along c, a contrast of 8 points by the unrounded values.", "The absorption of a small sphere of it in water has no strong, clear peak between 0.5 and 5 eV, but rises to 51 μm² per μm³ by 5 eV. The sphere's plasmon needs ε₁ near −3.5 and a small ε₂.", "From 2.87 eV to 4.87 eV, ε₁ is negative for one polarisation and positive for another, and that is the widest of several such stretches. But to count as hyperbolic it has to be larger in size than ε₂ in both, and no such range is 0.05 eV wide. Within that stretch it comes nearest at 4.47 eV, where ε is −1.8 + 7.4i along a, 0.22 + 8.1i along b and 1.5 + 6.0i along c."]}, "run_times": {"this_property": ["r²SCAN single point with independent-particle optics (8 atoms, 1,152 k-points, 127 bands, k·p interpolation between the k-points, spin-polarised): 96 s on 16 vCPUs (AMD EPYC)."]}}